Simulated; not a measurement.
{"formula": "RbMgPuBr6", "space_group": "P-31c", "property": "orbital make-up of the electronic states", "method": {"name": "r²SCAN+U (U = 1 eV on Pu), with Löwdin's projections of the states", "program": "dft", "known_error": "We haven't tested it with a U on an f shell, and without a U another choice of orbitals often changes a share by 10 to 60% of itself, and typically moves a centre by 0.1 eV, or by 0.3 for an early metal's d and 0.7 for a metal's p."}, "notes": ["The DFT code projects the states on free atoms' orbitals, made orthogonal by Löwdin's method, and our own script averages over energy, so counts and shares are approximate.", "A shell's centre is the mean energy of the middle 80% of its filled states, over all its element's atoms, and its marks are the means around their 10% and 90% points. Its count includes its share of the bonds, so a formally empty shell has one too.", "Energies are from the valence-band top, and states are counted down to −12 eV, or −17 for Rb 4p, Pu 6d and Br 4p. A shell may have gaps between its marks, so its centre is a mean and needn't be a level. Weight in a distant band can pull a mark far out, and the centre too.", "The U lowers the filled states of the shell that it acts on and raises the empty ones, so these figures depend on its size.", "In reality the 5f states of Pu are much changed by spin–orbit coupling and by correlation, which are left out, so their figures are only a rough guide.", "The shares of the highest filled and the lowest empty state are means over any states that are degenerate with them. Those within 0.3 eV can differ, since a flatter band nearby can outweigh that state.", "The rest of the states lies in shells that aren't named, such as most elements' outer s, or in no orbital, as between the atoms. Most metals' empty p shells aren't projected on, so their neighbours' counts and shares take in part of that weight.", "The d shell of Pu is wide enough to take in part of the neighbours' states, so its weight in the filled states can be too high.", "These states are calculated without spin–orbit coupling, which would split Br 4p and Rb 4p.", "The remaining notes are on the crystal's structure and ground state.", "With spin–orbit coupling a gap in r²SCAN+U is usually too narrow, so it needn't be nearer the real one than the gap without.", "r²SCAN+U can choose the wrong magnetic order, or give one to a crystal that really has none."], "caution": "The crystal's structure or ground state is in some doubt; see the notes after the results.", "structure": {"cell": {"a": 7.253, "c": 15.028}, "sites": [["Rb", "2b", 0, 0, 0], ["Mg", "2c", "1/3", "2/3", 0.25], ["Pu", "2d", "2/3", "1/3", 0.25], ["Br", "12i", 0.0206, 0.3784, 0.145]], "relaxed_in": "r²SCAN+U (U = 1 eV on Pu)", "starting_structure": "a calculated one from the Alexandria database"}, "values": {"filled_shells": {"Rb 4p": {"electrons_per_atom": 6.0, "centre_eV": -9.99, "lower_mark_eV": -10.0, "upper_mark_eV": -9.9}, "Pu 6d": {"electrons_per_atom": 1.8, "centre_eV": null, "lower_mark_eV": null, "upper_mark_eV": -1.7}, "Pu 5f": {"electrons_per_atom": 5.2, "centre_eV": -0.58, "lower_mark_eV": -1.9, "upper_mark_eV": 0.0}, "Br 4p": {"electrons_per_atom": 5.5, "centre_eV": -2.04, "lower_mark_eV": -3.2, "upper_mark_eV": -1.2}}, "shares_within_0.3_eV_of_the_valence_band_top_percent": {"Pu 5f": 87, "Br 4p": 12, "the rest": 1}, "shares_within_0.3_eV_of_the_conduction_band_bottom_percent": {"Pu 5f": 92, "Br 4p": 6, "the rest": 1}, "shares_of_the_highest_filled_state_percent": {"Pu 5f": 90, "Br 4p": 9, "the rest": 1}, "shares_of_the_lowest_empty_state_percent": {"Pu 5f": 94, "Br 4p": 4, "Pu 6d": 1, "the rest": 1}, "other_spins_edge_below_the_valence_band_top_eV": 1.12, "other_spins_edge_above_the_conduction_band_bottom_eV": 1.72, "top_and_bottom_have_opposite_spins": false}, "ground_state": {"method": "r²SCAN+U", "program": "dft", "energy_above_hull_meV_per_atom": 22, "magnetic_order": "ferromagnetic", "kind_of_order_is_decided_in_this_method": false}, "notes_on_the_results": {"notes": ["Part of Pu 6d lies far down, among the s bands, which pull its lower mark down to −14.2 eV, and can pull its centre too, which comes out at −4.78 eV, so neither is given as a value.", "The highest energy at which Rb 4p holds most of the states is −9.94 eV, and the next band begins 6.00 eV above that.", "The remaining notes are on the crystal's structure and ground state.", "The ground state's moments on plutonium are the spins alone, without the orbital moments that spin–orbit coupling brings. The real moments on plutonium, and their order, may be quite different, or they may vanish.", "The magnetic order is undecided, since the lowest states are too close to rank with confidence. The spins lie 7.3 Å or more apart and hardly couple, so they would be paramagnetic at all but the lowest temperatures.", "An order of the f orbitals shifts atoms by up to 0.02 Å, which is averaged out in the structure that is given.", "The electrons with a U may settle in several states, and this is the lowest that a search found in this cell."]}, "run_times": {"this_property": ["r²SCAN+U single point with density of states (18 atoms, 48 k-points, 324-point k-mesh for the density of states, spin-polarised): 3.0 min on 16 vCPUs (Intel Xeon)."]}}